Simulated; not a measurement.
{"formula": "LaNb7O12", "space_group": "P2_1/c", "property": "point defect", "of": {"defect": "S on O's site", "site": ["O", "4e", 0.1363, 0.741, 0.621]}, "method": {"name": "r²SCAN supercell at one k-point, searched from several starting structures in PBEsol, corrected for its size, and set against HSE06's band edges", "program": "VASP 6.6.1, with our DFT code for the band edges and the permittivity, and pydefect 0.10.1 for the correction", "known_error": "This sort of defect wasn't checked systematically, but donors' levels deeper than 0.1 eV were 0.4 eV from measured ones on average, and anion vacancies' 0.6 eV; formation energies were 0.5 eV off for Schottky and Frenkel pairs, nearly all in halides, and a like calculation of neutral oxygen vacancies was 0.8 eV off."}, "notes": ["Charges from +2 to −2 were calculated, in a supercell of 80 atoms whose images lie 9.2 Å apart. There, at one mean-value k-point, away from Γ, VASP relaxed 15 defect structures with PBEsol, and then, with r²SCAN, the best at each charge that the defect held. A relaxation stops, often at its first step in the second functional, once it is predicted to gain under 4 meV more in the first or 8 meV in the second, and that gain is counted. One that runs out of steps may have up to 50 meV left. The size correction (after Kumagai and Oba) uses a static permittivity of 24 to 39 by axis. Of three sites it is on the one that is lowest at a charge of 0, by 0.19 and 0.96 eV in PBEsol. Its other charges were started only there, and on another site its levels may differ. Of the 13 sites that O has, only three were calculated.", "An electron that might trap itself beside it wasn't sought. Only the nearest neighbours are listed, so longer bonds may be left out."], "caution": "Some of these results are doubtful; see the notes after them.", "structure": {"cell": {"a": 10.797, "b": 9.226, "c": 10.341, "beta": 104.35}, "sites": [["La", "4e", 0.3335, 0.017, 0.0508], ["Nb", "4e", -0.0001, 0.1146, 0.8398], ["Nb", "4e", 0.1489, 0.6273, 0.9613], ["Nb", "4e", 0.1553, 0.1254, 0.6176], ["Nb", "4e", 0.2799, 0.1159, 0.4075], ["Nb", "4e", 0.2824, 0.6235, 0.2324], ["Nb", "4e", 0.4118, 0.6343, 0.0319], ["Nb", "4e", 0.419, 0.1192, 0.6846], ["O", "2a", 0, 0, 0], ["O", "2c", 0, 0, 0.5], ["O", "4e", 0.0043, 0.2323, 0.6839], ["O", "4e", 0.1363, 0.741, 0.621], ["O", "4e", 0.1388, 0.5056, 0.7839], ["O", "4e", 0.1508, 0.0089, 0.7937], ["O", "4e", 0.1508, 0.236, 0.9541], ["O", "4e", 0.2809, 0.7291, 0.4208], ["O", "4e", 0.2912, 0.2313, 0.2206], ["O", "4e", 0.4139, 0.7304, 0.6873], ["O", "4e", 0.4238, 0.2491, 0.0186], ["O", "4e", 0.4292, 0.502, 0.3562], ["O", "4e", 0.4309, 0.5007, 0.8621]], "relaxed_in": "r²SCAN", "starting_structure": "a calculated one from the Materials Project"}, "values": {"stable_charges": null, "transition_levels": null}, "ground_state": {"method": "r²SCAN", "program": "our DFT code", "energy_above_hull_meV_per_atom": 0, "magnetic_order": "none"}, "notes_on_the_results": {"notes": ["The band edges are HSE06's, by our DFT code, 1.2 eV apart. Aligned by the mean electrostatic potential, HSE06's valence-band top lies 0.33 eV below r²SCAN's, and its conduction-band bottom 0.26 eV above r²SCAN's, whose gap is 0.61 eV with the supercell's settings. Unless it is said below, a deep level stays put while those edges move, so its depth changes by that edge's shift.", "The defect's levels aren't settled, since not every starting structure settled in the search for a distortion that traps a hole there.", "What follows is what came out all the same, and none of it is settled. The states that are counted give no level in the gap.", "At a charge of 0, it has 3 Nb at 2.36 to 2.41 Å and 3 O at 2.77 to 2.83 Å, where O had 3 Nb at 2.00 to 2.12 Å and 3 O at 2.74 to 2.91 Å, and lies 0.5 Å off the site.", "Formation energy, not settled: 2.14 eV with the Fermi level in mid-gap (2.14 eV at the valence-band top and 2.14 eV at the conduction-band bottom), under the conditions of growth that favour the defect most, with chemical potentials, counted from the elements at 0 K, of −1.65 eV for S and −3.75 eV for O, in equilibrium with solid LaNb₃O₆ from our own calculations and solid Nb₂S₃ from our own calculations.", "Not every starting structure settled in the search for a distortion that traps a hole at a charge of 0, so a lower state at a charge of +1 may have been missed.", "The remaining notes are on the crystal's structure and ground state.", "At its size, the gap in r²SCAN is typically 20 to 40% too narrow, by our tests, and can be under half the real one."]}, "run_times": {"this_property": ["Our DFT code, r²SCAN single point (80 atoms, 12 k-points): 94 s on 4 vCPUs (Intel Xeon Platinum 8488C).", "Our DFT code, HSE06 single point (80 atoms, 6 k-points): 5.6 min on 32 vCPUs (AMD EPYC).", "Our DFT code, r²SCAN single point with band energies (80 atoms, 24 k-points, bands at 4 k-points): 76 s on 4 vCPUs (Intel Xeon 6975P-C).", "Our DFT code, r²SCAN DFPT Γ-point phonons, permittivity and Born charges with their ground state (80 atoms, 36 k-points, further k-points of its own for the field's response): 46 s on one H100 GPU.", "pydefect, finite-size charge corrections, 12 runs: 2 to 3 s each on 4 vCPUs (Intel Xeon), summing to 26 s.", "Its runs, timed or not, include those on the perfect crystal, and any on an element, but not those behind its hull of competing phases."]}}